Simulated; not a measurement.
{"formula": "Ru2VGe", "space_group": "Fm-3m", "property": "relaxed structure and ground state", "method": {"name": "rVV10", "program": "VASP 6.6.1", "in_general": "The crystal is relaxed with density functional theory in VASP, a plane-wave PAW code, using rVV10, a nonlocal van der Waals functional, with spin. DFT starts from a learned potential's guess (PET-MAD or PET-OMat) where that lies near the starting structure, and from the starting structure too where the guess goes far. A few collinear magnetic orders are tried wherever a moment survives, and the relaxation keeps the starting symmetry unless such an order lowers it. All this is at 0 K, for perfectly ordered crystals, without zero-point energy, spin–orbit coupling or a Hubbard U. VASP gives the energies, forces and stresses, and our own optimiser moves the atoms and the cell, with the stress corrected for the finite cutoff.", "caveats": ["This functional's exchange is a GGA's, which makes a magnetic insulator's gap far too narrow, or closes it. In our test rev-vdW-DF2 gave NiCl₂ 1.0 eV, where HSE06 gave 4.2."]}, "notes": ["This functional's exchange is a GGA's, which makes a magnetic insulator's gap far too narrow, or closes it. In our test rev-vdW-DF2 gave NiCl₂ 1.0 eV, where HSE06 gave 4.2."], "caution": "Some of these results are doubtful; see the notes after them.", "structure": {"cell": {"a": 6.069}, "sites": [["Ru", "8c", 0.25, 0.25, 0.25], ["V", "4a", 0, 0, 0], ["Ge", "4b", 0.5, 0.5, 0.5]], "relaxed_in": "rVV10", "starting_structure": "a calculated one from the Materials Project", "before_relaxation": {"space_group": "Fm-3m", "cell": {"a": 5.99}, "sites": [["Ru", "8c", 0.25, 0.25, 0.25], ["V", "4a", 0, 0, 0], ["Ge", "4b", 0.5, 0.5, 0.5]]}}, "values": {"volume_Å3_per_atom": 13.97, "density_g_per_cm3": 9.68, "formation_energy_eV_per_atom": -0.287, "band_gap_eV": 0.0, "magnetic_order": "ferromagnetic", "net_spin_moment_μB_per_formula_unit": 1.0, "largest_atomic_spin_moment_μB": 0.94}, "notes_on_the_results": {"notes": ["Relaxed Ru₂VGe: space group Fm-3m, 4 atoms in the primitive cell, 13.97 Å³ per atom, 9.68 g/cm³", "Neighbours: Ru has 4 Ge at 2.63 Å, 4 V at 2.63 Å and 6 Ru at 3.03 Å. V has 8 Ru at 2.63 Å and 6 Ge at 3.03 Å. Ge has 8 Ru at 2.63 Å and 6 V at 3.03 Å.", "Formation energy: −0.287 eV per atom, from hcp Ru (space group P6_3/mmc), bcc V (space group Im-3m) and Ge (space group Fd-3m).", "Magnetism: undecided, since the lowest states are too close to rank with confidence. One has opposed spins and no net moment, and the results here are for another, which is ferromagnetic, with a net moment of 1.00 μB per formula unit (μ₀M = 0.209 T). The moments within atomic spheres, whose radii are about 0.4 of each atom's shortest bond and so grow with it, are Ru −0.04, V 0.94 μB.", "This is the lowest state found from six collinear starts. On the structure relaxed from parallel spins, rougher runs with fewer k-points give the states these energies in meV per V, by the share of V–V pairs that are opposed: 2/3 at 4.29 Å and none at 6.07 Å, −0.2; parallel, 0; 1/4 at 4.29 Å and half at 6.07 Å, +12.6; 2/3 at 4.29 Å and 1/3 at 6.07 Å, +19.9. With each relaxed and with the full k-points, the best other state lies 1.5 meV per V higher. The list leaves out further states, from +28 up.", "Band gap (rVV10): none, so it is a metal. The density of states at the Fermi level, averaged over about 0.1 eV, is 0.73 per eV per atom. Its spin polarisation is 99%, in favour of the majority spin. It is on the verge of being a half-metal, and isn't counted as one: the minority spin has a gap of 0.10 eV, with the Fermi level within 0.05 eV of its lower edge."]}, "run_times": {"this_calculation": ["The learned potential PET-OMat, first guess at the structure, which DFT may not use (4 atoms): 8 s on 4 vCPUs (Intel Xeon).", "VASP, rVV10 single point, 7 runs: from 23 s (4 atoms, 432 k-points, light settings) to 4.6 min (8 atoms, 1,000 k-points, spin-polarised) on 16 vCPUs, summing to 9.7 min.", "VASP, rVV10 single point, 2 runs (16 atoms, 128 k-points, spin-polarised, light settings): 2.6 to 3.7 min each on 32 vCPUs (Intel Xeon).", "The learned potential PET-OMat, finite-difference Hessian to precondition DFT's relaxation, 3 runs: from 7 s (8 atoms) to 8 s (4 atoms) on 4 vCPUs (AMD EPYC), summing to 23 s.", "VASP, rVV10 relaxation, 3 runs (spin-polarised): from 1.8 min (4 atoms, 7×7×7 k-mesh, 3 steps) to 14 min (8 atoms, 1,000 k-points, 4 steps) on 16 vCPUs, summing to 19 min.", "VASP, rVV10 single point with band energies (4 atoms, 2,000 k-points, bands at 79 k-points, spin-polarised): 1.7 min on 16 vCPUs (AMD EPYC).", "Together these used 12 vCPU-hours."]}}